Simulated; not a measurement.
{"formula": "BeCN2", "space_group": "I-42d", "property": "point defect", "of": {"defect": "Fe on Be's site"}, "method": {"name": "r²SCAN supercell at one k-point, searched from several starting structures in PBEsol, corrected for its size, and set against HSE06's band edges", "program": "VASP 6.6.1, with our DFT code for the band edges and the permittivity, and pydefect 0.10.1 for the correction", "known_error": "Twenty-nine levels of Ti to Cu, nearly all in tetrahedral semiconductors, were 0.2 eV from measured ones on average, but both in gaps of over 3.5 eV were 0.8 too high; formation energies were 0.5 eV off for Schottky and Frenkel pairs, nearly all in halides, and a like calculation of neutral oxygen vacancies was 0.8 eV off."}, "notes": ["Charges from +4 to −4 were calculated, in a supercell of 128 atoms whose images lie 10.9 Å apart. There, at one mean-value k-point, away from Γ, VASP relaxed 51 defect structures with PBEsol, and then, with r²SCAN, the best at each charge that the defect held. A relaxation stops, often at its first step in the second functional, once it is predicted to gain under 4 meV more in the first or 8 meV in the second, and that gain is counted. One that runs out of steps may have up to 50 meV left. The size correction (after Kumagai and Oba) uses a static permittivity of 5.3 to 9.0 by axis.", "Where Fe has a partly filled d or f shell, its levels are less sure, since r²SCAN misplaces such a shell.", "The remaining notes are on the crystal's structure and ground state.", "The gap in r²SCAN is typically 20 to 30% too narrow, by our tests."], "caution": "Some of these results are doubtful; see the notes after them.", "structure": {"cell": {"a": 7.723, "c": 5.052}, "sites": [["Be", "8d", 0.0525, 0.25, 0.125], ["C", "8d", 0.5625, 0.25, 0.125], ["N", "16e", 0.0708, 0.6977, 0.3977]], "relaxed_in": "r²SCAN", "starting_structure": "a guess, made by putting other elements into another crystal's structure, and relaxing or resizing it with learned potentials"}, "values": {"host_band_gap_eV": 5.8, "stable_charges": [1, 0, -1, -2, -3], "transition_levels": [{"charges": "+1/0", "above_valence_band_eV": 1.73, "below_conduction_band_eV": 4.08}, {"charges": "0/-1", "above_valence_band_eV": 4.01, "below_conduction_band_eV": 1.8}, {"charges": "-1/-2", "above_valence_band_eV": 4.83, "below_conduction_band_eV": 0.98}, {"charges": "-2/-3", "above_valence_band_eV": 4.93, "below_conduction_band_eV": 0.87}], "formation_energy_with_fermi_level_at_valence_band_top_eV": {"+1": -0.7, "0": 1.02, "-1": 5.03, "-2": 9.86, "-3": 14.79, "-4": 21.04}, "formation_energy_with_fermi_level_in_mid_gap_eV": 1.02, "growth_for_these_energies": {"chemical_potentials_from_elements_at_0_K_eV": {"Fe": -0.22, "Be": -1.98}, "in_equilibrium_with": ["elemental C", "solid Be₃N₂ from the Materials Project", "solid FeN from the Materials Project"]}, "unpaired_electrons": {"+1": 5, "0": 4, "-1": 3, "-2": 2, "-3": 1}, "capture_of_a_carrier": {"charge_before": -1, "captures": "hole", "zero_phonon_line_eV": 4.01, "relaxation_energy_eV": 1.32, "mean_phonon_energy_meV": 81, "huang_rhys_factor": 16.3, "classical_barrier_to_nonradiative_capture_eV": 1.36, "emission_peak_if_radiative_eV": 2.69, "emission_width_at_300_K_eV": 0.8}}, "ground_state": {"method": "r²SCAN", "program": "our DFT code", "energy_above_hull_meV_per_atom": 61, "magnetic_order": "none"}, "notes_on_the_results": {"notes": ["Aligned by the mean electrostatic potential, HSE06's valence-band top lies 0.56 eV below r²SCAN's, and its conduction-band bottom 0.34 eV above r²SCAN's, whose gap is 4.90 eV with the supercell's settings. Unless it is said below, a deep level stays put while those edges move, so its depth changes by that edge's shift.", "At a charge of 0, with four unpaired electrons and 93% of the atoms' spin on one Fe, it has 4 N at 2.00 to 2.05 Å, where Be had 4 N at 1.72 to 1.78 Å. At a charge of −1, with three unpaired electrons and 92% of the atoms' spin on one Fe, it has 4 N at 1.94 to 2.16 Å and 1 C at 1.98 Å, where Be had 4 N at 1.72 to 1.78 Å, and lies 0.3 Å off the site. At a charge of +1, with five unpaired electrons and 85% of the atoms' spin on one Fe, it has 4 N at 1.93 to 1.98 Å, where Be had 4 N at 1.72 to 1.78 Å. At a charge of −2, with two unpaired electrons and 89% of the atoms' spin on one Fe, it has 2 C at 1.92 to 2.13 Å and 4 N at 2.00 to 2.09 Å, where Be had 4 N at 1.72 to 1.78 Å (of which 1 N is now 3.35 Å away), and lies 1.3 Å off the site. At a charge of −3, with one unpaired electron and 82% of the atoms' spin on one Fe, it has 3 C at 1.88 to 2.07 Å and 4 N at 1.98 to 2.19 Å, where Be had 4 N at 1.72 to 1.78 Å (of which 1 N is now 3.26 Å away), and lies 1.3 Å off the site, and one Be atom has moved 1.0 Å towards the defect's site.", "By these energies the crystal can't form from N₂ at 1000 K and 1 bar (−1.03 eV for N), so the growth that needs the least of that gas is taken, whether or not it is the best.", "At a charge of −1 the defect can capture a hole from the valence-band top, which frees 4.01 eV. The atoms then move, by 2.9 amu^½ Å in mass-weighted distance, and give 1.32 eV to phonons, so the emission peaks at 2.69 eV. Of that relaxation, 0.25 eV is the correction for the cell's size, mostly for the ions' polarisation beyond it. The motion and its forces are only those within the cell. By the forces that set off that motion, the phonons' mean energy is 81 meV, and so the Huang–Rhys factor is 16. That makes the band 0.77 eV wide at half its height in the cold, and 0.80 eV at 300 K. The two states' parabolas cross 1.4 eV up, which is the classical barrier to capture without light. Any error in HSE06's gap passes into these energies. Stiff modes rule the phonons' mean energy, so the Huang–Rhys factor is a lower bound. This isn't the light of a transition within Fe's own d or f shells, which wasn't calculated. The hole is taken from its band's edge, though by this method it first traps itself in this crystal, by 0.51 eV, which would lower the zero-phonon line by as much. In our tests in GaN, this method's emission peaks were 0.15 to 0.9 eV too low.", "With the Fermi level at the valence-band top, the formation energy is 0.40 eV at a charge of +2. By these runs that charge is never stable, and in a larger cell the defect may not keep it.", "With the Fermi level less than 0.70 eV above the valence-band top, or less than 0.88 eV below the conduction-band bottom, its energy is below zero, so it would form until it had pushed the Fermi level back.", "The size correction reaches 4.2 eV, so the energy at a charge of −3 and −4 is less sure. By this method, the last electron at a charge of −2 and −3 is bound hardly more deeply, if at all, than one that traps itself in the perfect crystal, which gains 1.07 eV with its self-interaction avoided. So it may belong or pass to the host, and those charges may not be stable. The charge −2 is stable by only 0.05 eV, which is within this method's error, so it may not be stable at all. An electron that might trap itself beside it wasn't sought. Only the nearest neighbours are listed, so longer bonds may be left out. HSE06 often makes so wide a gap too narrow, by a few tenths of an eV or, in the widest, by over 2 eV, so levels may lie further from one edge or both than is given, and one just inside the true gap may be missed. The edges' error also passes into the formation energies of charged states, and of those with a shallow or localised carrier.", "The remaining notes are on the crystal's structure and ground state.", "The crystal lies 61 meV per atom above another structure of this formula, one from our own calculations in space group Cmc2_1."]}, "run_times": {"this_property": ["Our DFT code, r²SCAN single point (16 atoms, 81 k-points): 6 s on 4 vCPUs (AMD EPYC).", "Our DFT code, HSE06 single point with band energies (16 atoms, 45 k-points, bands at 3 k-points): 34 s on 16 vCPUs (AMD EPYC).", "Our DFT code, r²SCAN single point with band energies (16 atoms, 6×6×6 k-mesh, bands at 4 k-points): 9 s on 4 vCPUs (AMD EPYC).", "Our DFT code, r²SCAN DFPT Γ-point phonons, permittivity and Born charges with their ground state (16 atoms, 81 k-points, further k-points of its own for the field's response): 21 s on 16 vCPUs (AMD EPYC).", "pydefect, finite-size charge corrections, 54 runs: 2 to 4 s each on 4 vCPUs (AMD EPYC), summing to 2.5 min.", "Its runs, timed or not, include those on the perfect crystal, and any on an element, but not those behind its hull of competing phases."]}}